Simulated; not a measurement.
{"formula": "Bi2OS2", "space_group": "Cmc2_1", "property": "large polarons", "method": {"name": "r²SCAN, by Fröhlich's model and Feynman's solution of it, from the band masses, the Born charges and the vibrations at Γ", "program": "dft", "known_error": "In our tests on six simple semiconductors and halides, the electrons' coupling lay within 20% of the value that follows from measurements in five (listed by Devreese, arXiv:cond-mat/0004497) and was half of it in CuCl (whose measured phonon we took from memory), and holes, edges of d or f bands and compounds of Pb, Bi or Po weren't tested."}, "notes": ["Spin–orbit coupling is left out. Where an edge is made of the levels of Bi, other than s levels, it can change that carrier's mass severalfold, and the other values change with the mass.", "Masses are in electron masses, at the polar phonons' energy from each band edge, and α is the Fröhlich coupling. The model leaves out short-range forces, which can trap a carrier whatever its α.", "Here k is in the reciprocal vectors of the cell that is given.", "The remaining notes are on the crystal's structure and ground state.", "Without spin–orbit coupling, the gap in r²SCAN of a compound of Pb, Bi or Po can be far wider than the real one, as it is in PbTe and Bi₂Te₃.", "With spin–orbit coupling a gap in r²SCAN is usually too narrow, so it needn't be nearer the real one than the gap without."], "caution": "The crystal's structure or ground state is in some doubt; see the notes after the results.", "values": {"electron_frohlich_coupling": 1.15, "electron_polaron_binding_meV": 40, "electron_polaron_mass_m_e": 0.52, "hole_frohlich_coupling": 1.36, "hole_polaron_binding_meV": 48, "hole_polaron_mass_m_e": 0.82, "mean_longitudinal_polar_phonon_meV": 35}, "structure": {"cell": {"a": 3.924, "b": 15.401, "c": 7.515}, "sites": [["Bi", "4a", 0, 0.0577, 0], ["Bi", "4a", 0, 0.3298, 0.1389], ["O", "4a", 0, 0.1005, 0.7203], ["S", "4a", 0, 0.2989, 0.5002], ["S", "4a", 0, 0.4545, 0.8685]], "relaxed_in": "r²SCAN", "starting_structure": "a calculated one from the Alexandria database"}, "ground_state": {"method": "r²SCAN", "program": "dft", "energy_above_hull_meV_per_atom": 33, "magnetic_order": "none"}, "notes_on_the_results": {"notes": ["ε∞ is 9.94 and ε₀ is 65.0, and 1/ε∞ − 1/ε₀, as a mean over directions, is 0.0841. The longitudinal polar modes that screen most lie between 26 and 59 meV.", "Electrons, at a point near k = (0, 0.67, 0): the conductivity mass is 0.42, and α uses ⟨√m⟩² = 0.45. Summed over the polar modes, α is 1.15, and with a mean phonon of 34 meV the length √(ħ/2mω) is 15.7 Å. The polaron is bound by 40.3 meV, and its mass is 0.52. By direction and band, the masses run from about 0.25 to 0.89 or more, so one mass stands for them only roughly. Another valley at a point near k = (0.37, 1, 0), 0.13 eV further from the gap, is left out.", "Holes, at a point near k = (0.38, 1, 0): the conductivity mass is 0.64, and α uses ⟨√m⟩² = 0.64. Summed over the polar modes, α is 1.36, and with a mean phonon of 35 meV the length √(ħ/2mω) is 13.1 Å. The polaron is bound by 48.1 meV, and its mass is 0.82.", "The remaining notes are on the crystal's structure and ground state.", "The crystal lies 33 meV per atom above another structure of this formula, one from the Materials Project in space group P4/nmm."]}, "run_times": {"this_property": ["r²SCAN DFPT Γ-point phonons, permittivity and Born charges with their ground state (10 atoms, 80 k-points, further k-points of its own for the field's response): 61 s on 16 vCPUs (AMD EPYC).", "r²SCAN single point with band energies, 2 runs (10 atoms, 48 k-points, bands at 99 k-points): 11 to 13 s each on 16 vCPUs (AMD EPYC).", "r²SCAN single point with band energies, 5 runs (10 atoms, 48 k-points): from 9 s (bands at 1 k-point) to 13 s (bands at 11 k-points) on 4 vCPUs (AMD EPYC), summing to 53 s.", "Together these used 26 vCPU-minutes."]}}